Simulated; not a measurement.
{"material": "V₂AlC on AlN(000-1)", "family": "contacts to nitride semiconductors", "design": {"semiconductor": "AlN", "face": "(000-1)", "contact": "V2AlC"}, "name": "V₂AlC on AlN(000-1)", "semiconductor": "AlN", "semiconductor_face": "(000-1)", "contact": "V2AlC", "contact_structure": "MAX phase", "contact_space_group": "P6_3/mmc", "spin": "none, so any magnetic order is left out", "terminating_element": null, "segregated_element": null, "method": "Periodic cells of alternating semiconductor and contact, each with two interfaces and its own orientation of the contact, which takes the strain. The learned potential PET-MAD chose each cell's endings and arrangement. Our DFT code then relaxed all but the semiconductor's middle in r²SCAN (PAW, 480 eV). A barrier joins r²SCAN's Fermi level to the bulk's HSE06 band edges through the electrostatic potential in that middle, with spin–orbit coupling in the valence edge. It is the named face's, and the interface energy is the mean of that face's and the opposite one's. The interface energy is against the bulk semiconductor and the strained contact, whose strain energy is the learned potential's, at the chemical potentials given, which are in the middle of any range that is left free, and against the pure element for any added atoms. That with no reservoir has each cell at the potentials that favour it least, of those that the two crystals allow. A relaxation has settled once its forces are under 0.12 eV/Å and the next step promises under 0.03 eV, or once they are under 0.35 eV/Å and two steps have gained under 0.03 eV.", "check_against_measurements": {"summary": "This method failed its comparison with measurements on such contacts. Against published electron barriers of 13 contacts on GaN and AlN, it was 1.16 eV off (root mean square), though studies of n-type and p-type layers differ by more than that among themselves. Within one study, the difference between two contacts was 1.00 eV off, which is worse than the 0.42 eV of predicting none. AlGaN₂, BN, most compounds and interface energies are unchecked. That comparison came before the search was made to favour stoichiometric faces, and a rerun of most of its cases was still worse than predicting none. The calculated gaps of GaN and AlN are 3.15 and 5.61 eV, against a measured 3.43 (Liu et al., MRS Proceedings) and 6.02 (Physical Review B 82, 075208, 2010). So these values are this method's, and aren't known to be a real contact's.", "properties": {}}, "notes": ["with one cell, the barrier is that of the arrangement found, and another search could give a different one", "on this polar face the barrier is rough, as the potential's slope in the semiconductor's middle is followed in a straight line to the face", "every interface is clean and at 0 K; the search lets the outer 3 to 4 Å of each crystal mix, which for a reactive metal can take up most or all of the contact, as that may be only 11 Å thick", "the search is short and can miss the lowest arrangement, and the barriers have no image lowering or band bending", "the k-mesh is shifted to leave out the zone's centre, so states at a band's very edge aren't sampled; a negative barrier means that the Fermi level lies in the band, and its size is rough", "VASP supplied the band edges' small steps from the k-mesh to the true extrema, and the spin–orbit shift", "in choosing the cells, any more or less N than a stoichiometric face has was priced at whichever end of the semiconductor's range of chemical potentials favours it least", "the search could add or remove outer atoms, so the element that meets the contact needn't be the one that usually ends this face"], "electron_barrier_eV": 1.78, "hole_barrier_eV": 3.83, "hse06_band_gap_eV": 5.61, "interface_energy_J_per_m2": 2.85, "interface_energy_with_no_reservoir_J_per_m2": 3.86, "values_are": "means over the cells", "cells_without_a_result": 0, "barrier_standard_error_eV": 0.27, "barrier_standard_error_is": "from the 0.27 eV by which such a contact's cells usually scatter", "chemical_potentials_against_the_elements_eV": {"Al": -0.82, "N": -2.44, "V": -0.41, "C": -0.82}, "cells": [{"contact_face": "(0001)", "contact_strains_percent": [-5.1, -5.1], "area_angstrom2": 58.5, "formula": "C36Al90N63V72", "electron_barrier_eV": 1.78, "hole_barrier_eV": 3.83, "interface_energy_J_per_m2": 2.85, "rough_electron_barrier_at_the_opposite_face_eV": 3.24, "k_mesh": [4, 4, 1], "largest_force_eV_per_angstrom": 0.068, "relaxation_settled": true, "thickest_mixed_layer_angstrom": 0.0, "contact_atoms": 135, "contact_atoms_over_3.6_angstrom_from_the_semiconductors": 108, "structure_from_the_learned_potential": {"lattice_angstrom": [[6.212, 5.38, 0.0], [-7.765, 2.69, 0.0], [4.645, 0.292, 47.677]], "species": ["V", "V", "V", "V", "V", "V", "V", "V", "V", "C", "C", "C", "C", "C", "C", "C", "C", "C", "V", "V", "V", "V", "V", "V", "V", "V", "V", "Al", "Al", "Al", "Al", "Al", "Al", "Al", "N", "N", "N", "N", "N", "N", "N", "Al", "Al", "Al", "Al", "Al", "Al", "Al", "N", "N", "N", "N", "N", "N", "N", "Al", "Al", "Al", "Al", "Al", "Al", "Al", "N", "N", "N", "N", "N", "N", "N", "Al", "Al", "Al", "Al", "Al", "Al", "Al", "N", "N", "N", "N", "N", "N", "N", "Al", "Al", "Al", "Al", "Al", "Al", "Al", "N", "N", "N", "N", "N", "N", "N", "Al", "Al", "Al", "Al", "Al", "Al", "Al", "N", "N", "N", "N", "N", "N", "N", "Al", "Al", "Al", "Al", "Al", "Al", "Al", "N", "N", "N", "N", "N", "N", "N", "Al", "Al", "Al", "Al", "Al", "Al", "Al", "N", "N", "N", "N", "N", "N", "N", "Al", "Al", "Al", "Al", "Al", "Al", "Al", "N", "N", "N", "N", "N", "N", "N", "V", "V", "V", "V", "V", "V", "V", "V", "V", "C", "C", "C", "C", "C", "C", "C", "C", "C", "V", "V", "V", "V", "V", "V", "V", "V", "V", "Al", "Al", "Al", "Al", "Al", "Al", "Al", "Al", "Al", "V", "V", "V", "V", "V", "V", "V", "V", "V", "C", "C", "C", "C", "C", "C", "C", "C", "C", "V", "V", "V", "V", "V", "V", "V", "V", "V", "Al", "Al", "Al", "Al", "Al", "Al", "Al", "Al", "Al", "V", "V", "V", "V", "V", "V", "V", "V", "V", "C", "C", "C", "C", "C", "C", "C", "C", "C", "V", "V", "V", "V", "V", "V", "V", "V", "V", "Al", "Al", "Al", "Al", "Al", "Al", "Al", "Al", "Al"], "cartesian_positions_angstrom": [[-1.566, 6.86, -15.267], [-5.693, 3.287, -15.266], [1.041, 5.957, -15.266], [3.628, 5.069, -15.23], [-3.629, 5.064, -15.229], [1.549, 3.282, -15.23], [-0.522, 1.499, -15.22], [-3.093, 2.374, -15.219], [-1.049, 4.163, -15.219], [-0.002, 7.16, -14.127], [5.187, 5.379, -14.074], [0.5, 4.476, -14.072], [-4.141, 3.558, -14.072], [-2.093, 5.354, -14.065], [2.608, 6.253, -14.064], [1.031, 1.805, -14.064], [3.104, 3.574, -14.057], [-1.556, 2.678, -14.021], [-7.215, 2.986, -12.979], [-0.546, 5.69, -12.977], [-4.668, 2.045, -12.976], [-3.099, 6.58, -12.924], [2.052, 4.769, -12.923], [-5.17, 4.756, -12.922], [-2.038, 1.179, -12.819], [-0.015, 3.009, -12.819], [-2.613, 3.848, -12.817], [1.574, 2.687, -10.311], [-3.114, 5.398, -10.311], [3.092, 5.36, -10.312], [-1.552, 2.688, -10.305], [-1.579, 8.036, -10.285], [-4.674, 2.729, -10.283], [0.041, 5.373, -10.282], [0.008, 3.567, -9.691], [-3.093, 3.603, -9.693], [-1.575, 0.897, -9.693], [-6.236, 3.586, -9.65], [-1.542, 6.256, -9.65], [1.565, 6.297, -9.65], [3.106, 3.585, -9.626], [0.006, 3.578, -7.762], [-3.103, 3.596, -7.764], [-1.564, 0.894, -7.764], [-6.22, 3.588, -7.751], [-1.551, 6.268, -7.75], [1.558, 6.282, -7.75], [3.106, 3.586, -7.737], [-1.554, 2.689, -7.19], [-4.656, 2.698, -7.18], [6.202, 5.378, -7.18], [0.006, 5.372, -7.179], [3.106, 5.382, -7.166], [-3.103, 5.377, -7.166], [1.55, 2.688, -7.166], [-4.658, 2.692, -5.27], [-3.104, 5.378, -5.264], [-1.552, 2.689, -5.273], [0.002, 5.378, -5.269], [-0.002, -0.001, -5.27], [1.552, 2.689, -5.264], [3.107, 5.381, -5.264], [-6.213, 3.584, -4.684], [3.106, 3.586, -4.682], [-3.105, 3.584, -4.683], [-1.551, 6.275, -4.684], [-1.552, 0.898, -4.683], [-0.002, 3.585, -4.683], [1.552, 6.277, -4.684], [-6.212, 3.586, -2.781], [3.106, 3.586, -2.781], [-3.106, 3.586, -2.781], [-1.553, 6.276, -2.781], [-1.553, 0.897, -2.781], [0.0, 3.586, -2.781], [1.553, 6.276, -2.781], [-4.659, 2.69, -2.193], [-3.106, 5.38, -2.193], [-1.553, 2.69, -2.193], [0.0, 5.38, -2.193], [0.0, 0.0, -2.193], [1.553, 2.69, -2.193], [3.106, 5.38, -2.193], [-4.659, 2.69, -0.294], [-3.106, 5.38, -0.294], [-1.553, 2.69, -0.294], [0.0, 5.38, -0.294], [0.0, 0.0, -0.294], [1.553, 2.69, -0.294], [3.106, 5.38, -0.294], [-6.212, 3.586, 0.294], [3.106, 3.586, 0.294], [-3.106, 3.586, 0.294], [-1.553, 6.276, 0.294], [-1.553, 0.897, 0.294], [0.0, 3.586, 0.294], [1.553, 6.276, 0.294], [-6.212, 3.586, 2.193], [3.106, 3.586, 2.193], [-3.106, 3.586, 2.193], [-1.553, 6.276, 2.193], [-1.553, 0.897, 2.193], [0.0, 3.586, 2.193], [1.553, 6.276, 2.193], [-4.659, 2.69, 2.781], [-3.106, 5.38, 2.781], [-1.553, 2.69, 2.781], [0.0, 5.38, 2.781], [0.0, 0.0, 2.781], [1.553, 2.69, 2.781], [3.106, 5.38, 2.781], [-4.658, 2.691, 4.67], [-3.106, 5.378, 4.663], [-1.55, 2.689, 4.67], [0.004, 5.38, 4.663], [-0.0, 0.002, 4.663], [1.554, 2.69, 4.662], [3.106, 5.378, 4.67], [-6.216, 3.59, 5.288], [3.105, 3.58, 5.289], [-3.103, 3.587, 5.289], [-1.553, 6.276, 5.276], [-1.552, 0.894, 5.29], [0.006, 3.588, 5.289], [1.551, 6.276, 5.29], [-1.553, 6.276, 7.142], [3.103, 3.583, 7.164], [0.004, 3.586, 7.164], [-6.214, 3.59, 7.163], [-3.099, 3.586, 7.167], [-1.557, 0.891, 7.168], [1.549, 6.282, 7.168], [-4.667, 2.704, 7.782], [3.097, 5.365, 7.784], [-1.536, 2.689, 7.784], [-1.547, 8.053, 7.796], [-3.096, 5.392, 7.796], [-0.017, 5.381, 7.797], [1.553, 2.689, 7.831], [-3.088, 5.342, 9.648], [-4.652, 2.701, 9.649], [6.172, 5.38, 9.647], [3.093, 5.378, 9.652], [0.023, 5.412, 9.649], [-1.543, 2.679, 9.652], [1.555, 2.688, 9.699], [1.552, 6.305, 10.215], [-3.079, 3.57, 10.217], [-1.576, 0.88, 10.221], [3.143, 3.537, 10.372], [-6.272, 3.575, 10.371], [0.026, 3.642, 10.375], [-1.555, 6.273, 10.492], [2.126, 4.146, 12.182], [-0.014, 2.455, 12.183], [-5.243, 4.134, 12.185], [-0.97, 7.706, 12.193], [-3.1, 6.06, 12.194], [-0.607, 5.04, 12.194], [1.572, 6.772, 12.215], [-2.692, 3.308, 12.216], [4.204, 6.04, 12.218], [3.093, 2.974, 13.32], [1.021, 1.196, 13.321], [0.518, 3.878, 13.322], [-2.113, 4.791, 13.328], [5.198, 4.798, 13.328], [-0.004, 6.53, 13.329], [-1.558, 2.121, 13.337], [2.607, 5.65, 13.337], [-4.182, 2.968, 13.339], [1.546, 2.684, 14.526], [-0.504, 0.89, 14.534], [1.017, 5.356, 14.535], [-3.641, 4.496, 14.534], [3.625, 4.48, 14.537], [-1.051, 3.587, 14.537], [-5.704, 2.674, 14.537], [-3.114, 1.788, 14.544], [-1.561, 6.271, 14.556], [1.542, 6.861, 16.732], [-1.045, 7.764, 16.737], [-0.528, 5.072, 16.737], [4.135, 5.972, 16.732], [-3.118, 5.97, 16.737], [-2.603, 3.283, 16.732], [2.063, 4.175, 16.73], [-5.19, 4.175, 16.73], [-0.011, 2.387, 16.73], [1.025, 5.367, 18.932], [-1.564, 6.264, 18.934], [-1.047, 3.573, 18.932], [3.612, 4.471, 18.932], [-3.635, 4.47, 18.932], [-3.117, 1.781, 18.932], [1.542, 2.677, 18.931], [-5.704, 2.677, 18.932], [-0.529, 0.885, 18.932], [-0.011, 6.562, 20.106], [5.165, 4.769, 20.106], [-2.082, 4.769, 20.106], [2.577, 5.666, 20.106], [3.094, 2.976, 20.105], [-4.152, 2.976, 20.106], [0.506, 3.872, 20.105], [1.024, 1.183, 20.105], [-1.564, 2.079, 20.106], [1.543, 6.862, 21.283], [-1.045, 7.759, 21.283], [-0.527, 5.068, 21.283], [4.132, 5.965, 21.283], [-3.116, 5.965, 21.283], [-2.598, 3.276, 21.283], [2.061, 4.172, 21.283], [-5.186, 4.172, 21.283], [-0.01, 2.379, 21.283], [1.024, 5.368, 23.484], [-1.565, 6.264, 23.484], [-1.047, 3.574, 23.484], [3.612, 4.471, 23.484], [-3.635, 4.471, 23.484], [-3.118, 1.781, 23.484], [1.541, 2.678, 23.484], [-5.706, 2.678, 23.484], [-0.529, 0.885, 23.484], [1.539, 6.859, 25.683], [-1.049, 7.756, 25.683], [-0.531, 5.066, 25.683], [4.128, 5.963, 25.683], [-3.12, 5.963, 25.683], [-2.602, 3.273, 25.683], [2.057, 4.17, 25.683], [-5.19, 4.17, 25.683], [-0.013, 2.376, 25.683], [-0.014, 6.562, 26.858], [5.162, 4.769, 26.857], [-2.085, 4.769, 26.857], [2.574, 5.665, 26.857], [3.092, 2.976, 26.857], [-4.155, 2.976, 26.857], [0.504, 3.872, 26.857], [1.021, 1.183, 26.857], [-1.567, 2.079, 26.856], [1.023, 5.367, 28.034], [-1.567, 6.264, 28.034], [-1.048, 3.574, 28.034], [3.61, 4.47, 28.035], [-3.637, 4.472, 28.035], [-3.118, 1.781, 28.034], [1.541, 2.678, 28.035], [-5.706, 2.679, 28.034], [-0.53, 0.885, 28.034], [1.534, 6.858, 30.23], [-1.048, 7.755, 30.23], [-0.534, 5.071, 30.23], [4.124, 5.959, 30.232], [-3.124, 5.966, 30.241], [-2.608, 3.277, 30.232], [2.054, 4.168, 30.241], [-5.19, 4.171, 30.241], [-0.011, 2.378, 30.232]]}, "structure_relaxed_in_r2scan": {"lattice_angstrom": [[6.212, 5.38, 0.0], [-7.765, 2.69, 0.0], [4.646, 0.304, 47.684]], "species": ["V", "V", "V", "V", "V", "V", "V", "V", "V", "C", "C", "C", "C", "C", "C", "C", "C", "C", "V", "V", "V", "V", "V", "V", "V", "V", "V", "Al", "Al", "Al", "Al", "Al", "Al", "Al", "N", "N", "N", "N", "N", "N", "N", "Al", "Al", "Al", "Al", "Al", "Al", "Al", "N", "N", "N", "N", "N", "N", "N", "Al", "Al", "Al", "Al", "Al", "Al", "Al", "N", "N", "N", "N", "N", "N", "N", "Al", "Al", "Al", "Al", "Al", "Al", "Al", "N", "N", "N", "N", "N", "N", "N", "Al", "Al", "Al", "Al", "Al", "Al", "Al", "N", "N", "N", "N", "N", "N", "N", "Al", "Al", "Al", "Al", "Al", "Al", "Al", "N", "N", "N", "N", "N", "N", "N", "Al", "Al", "Al", "Al", "Al", "Al", "Al", "N", "N", "N", "N", "N", "N", "N", "Al", "Al", "Al", "Al", "Al", "Al", "Al", "N", "N", "N", "N", "N", "N", "N", "Al", "Al", "Al", "Al", "Al", "Al", "Al", "N", "N", "N", "N", "N", "N", "N", "V", "V", "V", "V", "V", "V", "V", "V", "V", "C", "C", "C", "C", "C", "C", "C", "C", "C", "V", "V", "V", "V", "V", "V", "V", "V", "V", "Al", "Al", "Al", "Al", "Al", "Al", "Al", "Al", "Al", "V", "V", "V", "V", "V", "V", "V", "V", "V", "C", "C", "C", "C", "C", "C", "C", "C", "C", "V", "V", "V", "V", "V", "V", "V", "V", "V", "Al", "Al", "Al", "Al", "Al", "Al", "Al", "Al", "Al", "V", "V", "V", "V", "V", "V", "V", "V", "V", "C", "C", "C", "C", "C", "C", "C", "C", "C", "V", "V", "V", "V", "V", "V", "V", "V", "V", "Al", "Al", "Al", "Al", "Al", "Al", "Al", "Al", "Al"], "cartesian_positions_angstrom": [[-1.556, 6.857, -15.266], [-5.674, 3.287, -15.264], [1.059, 5.949, -15.267], [3.647, 5.059, -15.249], [-3.617, 5.057, -15.244], [1.569, 3.285, -15.251], [-0.504, 1.499, -15.23], [-3.076, 2.365, -15.22], [-1.035, 4.159, -15.225], [0.008, 7.16, -14.121], [5.201, 5.376, -14.065], [0.505, 4.474, -14.058], [-4.134, 3.545, -14.055], [-2.09, 5.35, -14.052], [2.62, 6.244, -14.057], [1.04, 1.806, -14.062], [3.112, 3.566, -14.044], [-1.547, 2.674, -14.008], [-7.209, 2.981, -12.946], [-0.547, 5.7, -12.952], [-4.674, 2.022, -12.939], [-3.1, 6.572, -12.91], [2.056, 4.766, -12.912], [-5.186, 4.753, -12.911], [-2.041, 1.149, -12.821], [-0.01, 3.007, -12.826], [-2.626, 3.843, -12.822], [1.542, 2.683, -10.312], [-3.092, 5.373, -10.309], [3.104, 5.394, -10.311], [-1.555, 2.686, -10.307], [-1.594, 8.036, -10.296], [-4.667, 2.739, -10.294], [0.043, 5.366, -10.297], [0.004, 3.572, -9.671], [-3.095, 3.598, -9.667], [-1.569, 0.9, -9.665], [-6.239, 3.584, -9.665], [-1.539, 6.254, -9.659], [1.563, 6.301, -9.662], [3.106, 3.587, -9.673], [0.003, 3.578, -7.768], [-3.101, 3.594, -7.766], [-1.563, 0.898, -7.766], [-6.22, 3.586, -7.768], [-1.549, 6.27, -7.766], [1.555, 6.284, -7.767], [3.106, 3.587, -7.77], [-1.553, 2.69, -7.168], [-4.658, 2.698, -7.172], [6.204, 5.378, -7.171], [0.005, 5.374, -7.171], [3.102, 5.38, -7.166], [-3.105, 5.383, -7.165], [1.554, 2.688, -7.167], [-4.659, 2.692, -5.275], [-3.106, 5.38, -5.272], [-1.553, 2.69, -5.273], [0.002, 5.379, -5.275], [-0.002, -0.001, -5.274], [1.553, 2.69, -5.273], [3.105, 5.379, -5.272], [-6.213, 3.586, -4.677], [3.106, 3.587, -4.675], [-3.106, 3.587, -4.676], [-1.552, 6.275, -4.677], [-1.553, 0.897, -4.676], [0.0, 3.586, -4.676], [1.553, 6.278, -4.677], [-6.212, 3.586, -2.781], [3.106, 3.586, -2.781], [-3.106, 3.586, -2.781], [-1.553, 6.276, -2.781], [-1.553, 0.897, -2.781], [0.0, 3.586, -2.781], [1.553, 6.276, -2.781], [-4.659, 2.69, -2.193], [-3.106, 5.38, -2.193], [-1.553, 2.69, -2.193], [0.0, 5.38, -2.193], [0.0, 0.0, -2.193], [1.553, 2.69, -2.193], [3.106, 5.38, -2.193], [-4.659, 2.69, -0.294], [-3.106, 5.38, -0.294], [-1.553, 2.69, -0.294], [0.0, 5.38, -0.294], [0.0, 0.0, -0.294], [1.553, 2.69, -0.294], [3.106, 5.38, -0.294], [-6.212, 3.586, 0.294], [3.106, 3.586, 0.294], [-3.106, 3.586, 0.294], [-1.553, 6.276, 0.294], [-1.553, 0.897, 0.294], [0.0, 3.586, 0.294], [1.553, 6.276, 0.294], [-6.212, 3.586, 2.193], [3.106, 3.586, 2.193], [-3.106, 3.586, 2.193], [-1.553, 6.276, 2.193], [-1.553, 0.897, 2.193], [0.0, 3.586, 2.193], [1.553, 6.276, 2.193], [-4.659, 2.69, 2.781], [-3.106, 5.38, 2.781], [-1.553, 2.69, 2.781], [0.0, 5.38, 2.781], [0.0, 0.0, 2.781], [1.553, 2.69, 2.781], [3.106, 5.38, 2.781], [-4.66, 2.692, 4.682], [-3.109, 5.377, 4.673], [-1.554, 2.689, 4.682], [0.001, 5.38, 4.673], [-0.003, 0.002, 4.673], [1.551, 2.689, 4.67], [3.102, 5.379, 4.683], [-6.218, 3.592, 5.276], [3.101, 3.58, 5.274], [-3.106, 3.589, 5.279], [-1.555, 6.276, 5.262], [-1.553, 0.893, 5.277], [0.005, 3.588, 5.273], [1.546, 6.278, 5.279], [-1.556, 6.276, 7.144], [3.097, 3.584, 7.167], [0.002, 3.584, 7.166], [-6.215, 3.591, 7.17], [-3.102, 3.588, 7.182], [-1.559, 0.888, 7.177], [1.543, 6.285, 7.181], [-4.671, 2.707, 7.757], [3.092, 5.366, 7.744], [-1.538, 2.688, 7.747], [-1.545, 8.052, 7.769], [-3.101, 5.399, 7.766], [-0.024, 5.377, 7.768], [1.548, 2.69, 7.807], [-3.094, 5.355, 9.647], [-4.652, 2.694, 9.667], [6.174, 5.381, 9.65], [3.093, 5.384, 9.645], [0.013, 5.404, 9.649], [-1.555, 2.679, 9.647], [1.55, 2.688, 9.716], [1.548, 6.292, 10.153], [-3.084, 3.583, 10.151], [-1.577, 0.885, 10.152], [3.132, 3.568, 10.321], [-6.258, 3.574, 10.338], [-0.001, 3.622, 10.338], [-1.556, 6.277, 10.472], [2.145, 4.171, 12.15], [-0.029, 2.449, 12.156], [-5.23, 4.093, 12.168], [-0.986, 7.699, 12.188], [-3.101, 6.042, 12.198], [-0.606, 5.061, 12.192], [1.576, 6.766, 12.207], [-2.713, 3.293, 12.2], [4.212, 6.049, 12.204], [3.095, 2.958, 13.315], [1.022, 1.203, 13.326], [0.538, 3.877, 13.309], [-2.105, 4.772, 13.343], [5.198, 4.796, 13.347], [0.009, 6.534, 13.354], [-1.557, 2.123, 13.36], [2.622, 5.656, 13.365], [-4.172, 2.953, 13.379], [1.559, 2.686, 14.508], [-0.499, 0.898, 14.529], [1.036, 5.351, 14.528], [-3.627, 4.485, 14.53], [3.64, 4.46, 14.514], [-1.016, 3.588, 14.523], [-5.712, 2.676, 14.525], [-3.097, 1.783, 14.537], [-1.552, 6.266, 14.565], [1.542, 6.859, 16.727], [-1.046, 7.761, 16.736], [-0.521, 5.071, 16.735], [4.138, 5.961, 16.729], [-3.114, 5.962, 16.736], [-2.594, 3.28, 16.728], [2.068, 4.169, 16.726], [-5.188, 4.171, 16.726], [-0.005, 2.385, 16.726], [1.04, 5.369, 18.928], [-1.551, 6.266, 18.934], [-1.032, 3.576, 18.926], [3.626, 4.472, 18.925], [-3.623, 4.473, 18.927], [-3.103, 1.782, 18.926], [1.556, 2.679, 18.928], [-5.69, 2.678, 18.926], [-0.514, 0.889, 18.928], [-0.005, 6.562, 20.107], [5.171, 4.771, 20.107], [-2.077, 4.77, 20.106], [2.583, 5.667, 20.106], [3.1, 2.977, 20.107], [-4.147, 2.976, 20.106], [0.512, 3.873, 20.107], [1.03, 1.183, 20.106], [-1.559, 2.081, 20.106], [1.54, 6.86, 21.286], [-1.048, 7.757, 21.286], [-0.532, 5.067, 21.287], [4.127, 5.964, 21.287], [-3.121, 5.964, 21.285], [-2.602, 3.274, 21.286], [2.056, 4.171, 21.287], [-5.191, 4.17, 21.286], [-0.015, 2.378, 21.286], [1.034, 5.369, 23.483], [-1.555, 6.265, 23.483], [-1.037, 3.575, 23.483], [3.622, 4.472, 23.484], [-3.625, 4.472, 23.483], [-3.108, 1.782, 23.484], [1.551, 2.679, 23.483], [-5.696, 2.678, 23.483], [-0.519, 0.886, 23.483], [1.538, 6.861, 25.68], [-1.051, 7.757, 25.679], [-0.533, 5.067, 25.68], [4.126, 5.964, 25.68], [-3.121, 5.963, 25.68], [-2.604, 3.274, 25.68], [2.055, 4.17, 25.68], [-5.192, 4.171, 25.68], [-0.015, 2.377, 25.68], [-0.007, 6.563, 26.86], [5.169, 4.77, 26.859], [-2.078, 4.77, 26.859], [2.582, 5.667, 26.86], [3.099, 2.977, 26.86], [-4.148, 2.977, 26.86], [0.51, 3.873, 26.86], [1.028, 1.184, 26.86], [-1.56, 2.08, 26.859], [1.038, 5.369, 28.038], [-1.553, 6.266, 28.038], [-1.034, 3.576, 28.039], [3.625, 4.472, 28.04], [-3.623, 4.473, 28.041], [-3.103, 1.783, 28.039], [1.554, 2.68, 28.04], [-5.692, 2.68, 28.038], [-0.517, 0.887, 28.039], [1.539, 6.857, 30.232], [-1.04, 7.757, 30.23], [-0.53, 5.073, 30.232], [4.129, 5.959, 30.238], [-3.118, 5.967, 30.24], [-2.603, 3.279, 30.237], [2.058, 4.168, 30.244], [-5.186, 4.172, 30.24], [-0.007, 2.38, 30.239]]}}], "notes_on_the_results": {"notes": ["the search could add or remove atoms at the chemical potentials given, as if from a reservoir, and the interface energy includes what that gained; had the two crystals been their only source, with pure elements left over, the same cells would give 3.86 J/m², or less if those elements reacted in turn"]}, "run_times": ["structure search with the learned potential PET-MAD, 2 runs (98 to 261 atoms): 1,009 to 1,279 s each on 16 vCPUs (AMD EPYC).", "r²SCAN relaxation in our DFT code (261 atoms): 639 s on 16 vCPUs (Intel Xeon).", "r²SCAN single point in our DFT code (261 atoms): 5,064 s on 16 vCPUs (Intel Xeon)."]}